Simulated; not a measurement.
{"formula": "AgInSnS4", "space_group": "Imma", "property": "orbital make-up of the electronic states", "method": {"name": "r²SCAN, with Löwdin's projections of the states", "program": "our DFT code", "known_error": "In our tests on 61 crystals, our DFT code and VASP agreed within 0.05 eV on a centre and 1 point on a share nine times in ten, but another choice of orbitals often changes a share by 10 to 60% of itself, and typically moves a centre by 0.1 eV, or by 0.3 for an early metal's d and 0.7 for a metal's p."}, "notes": ["Our DFT code projects the states on free atoms' orbitals, made orthogonal by Löwdin's method, and our own script averages over energy, so counts and shares are approximate.", "A shell's centre is the mean energy of the middle 80% of its filled states, over all its element's atoms, and its marks are the means around their 10% and 90% points. Its count includes its share of the bonds, so a formally empty shell has one too.", "Energies are from the valence-band top, and states are counted down to −12 eV, or −17 for In 5s, In 5p, Sn 5s, Sn 5p and S 3p. A shell may have gaps between its marks, so its centre is a mean and needn't be a level. Weight in a distant band can pull a mark far out, and the centre too.", "The shares of the highest filled and the lowest empty state are means over any states that are degenerate with them. Those within 0.3 eV can differ, since a flatter band nearby can outweigh that state.", "The rest of the states lies in shells that aren't named, such as most elements' outer s, or in no orbital, as between the atoms. Most metals' empty p shells aren't projected on, so their neighbours' counts and shares take in part of that weight.", "These states are calculated without spin–orbit coupling, which would split In 5p and Sn 5p.", "The remaining notes are on the crystal's structure and ground state.", "r²SCAN puts Cu's and Ag's filled d levels too high, so such a compound's gap is typically 0.6 to 1.1 eV too narrow, and can close."], "values": {"filled_shells": {"Ag 4d": {"electrons_per_atom": 9.8, "centre_eV": -2.79, "lower_mark_eV": -4.1, "upper_mark_eV": -0.8}, "In 5s": {"electrons_per_atom": 0.9, "centre_eV": -6.04, "lower_mark_eV": -12.9, "upper_mark_eV": -3.2}, "In 5p": {"electrons_per_atom": 1.5, "centre_eV": null, "lower_mark_eV": null, "upper_mark_eV": -1.6}, "Sn 5s": {"electrons_per_atom": 1.2, "centre_eV": -7.82, "lower_mark_eV": -13.6, "upper_mark_eV": -5.0}, "Sn 5p": {"electrons_per_atom": 1.9, "centre_eV": null, "lower_mark_eV": null, "upper_mark_eV": -2.1}, "S 3p": {"electrons_per_atom": 4.7, "centre_eV": -2.53, "lower_mark_eV": -5.4, "upper_mark_eV": -0.4}}, "shares_within_0.3_eV_of_the_valence_band_top_percent": {"S 3p": 74, "Ag 4d": 22, "the rest": 3}, "shares_within_0.3_eV_of_the_conduction_band_bottom_percent": {"S 3p": 40, "Sn 5s": 31, "Ag 4d": 4, "In 5s": 1, "Sn 5p": 1, "the rest": 23}, "shares_of_the_highest_filled_state_percent": {"S 3p": 75, "Ag 4d": 22, "the rest": 2}, "shares_of_the_lowest_empty_state_percent": {"Sn 5s": 31, "S 3p": 31, "Ag 4d": 4, "In 5s": 3, "the rest": 31}}, "structure": {"cell": {"a": 7.65, "b": 7.657, "c": 10.825}, "sites": [["Ag", "4e", 0, 0.25, 0.6177], ["In", "4a", 0, 0, 0], ["Sn", "4c", 0.25, 0.25, 0.25], ["S", "8h", 0, 0.0186, 0.2457], ["S", "8i", 0.2324, 0.25, 0.014]], "relaxed_in": "r²SCAN", "starting_structure": "a calculated one from the Materials Project"}, "ground_state": {"method": "r²SCAN", "program": "our DFT code", "energy_above_hull_meV_per_atom": 0, "magnetic_order": "none"}, "notes_on_the_results": {"notes": ["Part of In 5p lies far down, among the s bands, which pull its lower mark down to −13.2 eV, and can pull its centre too, which comes out at −6.23 eV, so neither is given as a value.", "Part of Sn 5p lies far down, among the s bands, which pull its lower mark down to −12.9 eV, and can pull its centre too, which comes out at −5.84 eV, so neither is given as a value."]}, "run_times": {"this_property": ["Our DFT code, r²SCAN single point with density of states (14 atoms, 5×5×5 k-mesh, 9×9×9 k-mesh for the density of states): 23 s on 16 vCPUs (AMD EPYC)."]}}